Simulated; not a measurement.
{"title": "SnCl₄(g) → SnCl₃* + Cl*, at whichever two nearby dimer atoms give the lowest path (bare Ge and bare Ge) on Ge(001)-2×1", "sort": "dissociative adsorption", "process": "epitaxy on Ge from the vapour, or its doping, pretreatment or contamination", "equation": "SnCl₄(g) → SnCl₃* + Cl*", "surface": "Ge(001)-2×1: rows of dimers, eight to a cell. It is clean. The site is whichever two nearby dimer atoms give the lowest path (Ge and Ge), which are bare. In the equation, * marks a group on the surface.", "molecules": ["tin tetrachloride"], "series": [{"series": "dissociative adsorption, as the reaction changes (crystal: Ge; face: (001)-2×1; cover of the other sites: none; at whichever two nearby dimer atoms give the lowest path (bare Ge and bare Ge))", "what_changes": "the reaction", "here": "SnCl₄(g) → SnCl₃* + Cl*"}, {"series": "dissociative adsorption, as the crystal changes (reaction: SnCl₄(g) → SnCl₃* + Cl*; face: (001)-2×1; cover of the other sites: none; site: whichever two nearby dimer atoms give the lowest path)", "what_changes": "the crystal", "here": "Ge, at whichever two nearby dimer atoms give the lowest path (bare Ge and bare Ge)"}], "method": {"slab": "The slab has 7 atomic layers, and was built at the bulk's r²SCAN+rVV10 lattice constants. Its lowest two layers are held, as is the underside's ending of H. The top's reconstruction and cover were chosen, and weren't tested against others. For this record DFT relaxed all but the 64 held atoms of the slab's 144 (Ge₁₁₂H₃₂), in a periodic cell of 16.00 by 16.00 Å at 90° (2.56 nm²) that is 30 Å high.", "dft": "Plane-wave PAW DFT in our DFT code, with a cutoff of 510 eV (around which the plane waves fade out), the single k-point (0.25, 0.25), Gaussian smearing of 0.02 eV and a dipole correction. Each gas is one molecule in a box, at the same cutoff. Structures were converged on r²SCAN+rVV10's own forces, to 0.03 eV/Å unless a doubt says otherwise, by our optimiser, in which a learned potential only chooses the next point. Each energy is then a single point with a search for lower electronic states, magnetic ones included. The values in HSE06-D3(BJ), rev-vdW-DF2 and RPBE are such single points on r²SCAN+rVV10's structures, and not those methods' own minima or saddles. RPBE has no dispersion term, so can put a state that dispersion binds, as it does a large adsorbed molecule, far too high.", "search": "Paths were searched with the potential PET-MAD (PET-MAD-S 1.6, learned from r²SCAN without spin), with D3(BJ) added. From 10 choices of reacting atoms it relaxed 80 poses with the bonds half made, tried to climb from 16 of them to saddles, and drove the bonds from 10 other starts, and found 5 paths, repeats included. The choices were of these sorts: the two halves go to the two atoms of one dimer; the two halves go to neighbouring atoms of two dimers in one row; the two halves go to facing atoms of two dimer rows; the two halves go to opposite ends of two neighbouring dimers. One of the lowest paths was then tried in DFT. A lower path, or another reaction altogether, may exist. Any barrier between the gas and the path's start wasn't searched for in DFT.", "zero_point_terms": "They are harmonic, from the vibrations of 12 atoms at and around the reacting bonds, with all the others held. Each is for r²SCAN+rVV10's own states, and needn't suit a method whose value is between others. ", "warnings": "The optimiser's points go through the program's interface for dynamics, which can warn of a trajectory's energy whenever the search jumps to an unrelated structure. A real change of electronic state at a given structure shows against its single point, and is then listed as a doubt."}, "known_errors": ["This sort of step missed our check against measurements. Against 3 measured activation energies of hydrides' and HCl's sticking on Si(001) and Ge(001), with zero-point terms added and the lowest of our mechanisms for each, r²SCAN+rVV10 was off by 0.33 eV on average (98% of their mean size), and too low in each. On the same structures the error was 0.26 eV (77%) in HSE06-D3(BJ), 0.21 eV (62%) in rev-vdW-DF2, 0.19 eV (57%) in RPBE. An apparent activation energy of sticking is only a rough measure of the saddle's energy from the gas.", "In 94 random steps of this kind, a second search with two to four times the tries found a path more than 0.1 eV lower, or one with no barrier, in 6, where barriers averaged 1.0 eV. Six slower ones hadn't ended, and neither search can find a mechanism that wasn't among its routes.", "On our structures, mostly of non-metals, VASP's single points repeated 133 of r²SCAN+rVV10's barriers to 0.008 eV on average (1% of their mean size), and 159 reaction energies to 0.012 eV (1%). A finer k-mesh moved such values by under 0.01 eV on average (under 1%), and by 0.17 eV at most.", "Energies are electronic ones, extrapolated to no smearing, with no zero-point, thermal or entropy terms and no spin–orbit coupling. They hold for this slab and coverage, and the slab's size wasn't varied for this case."], "reacting_bonds": {"site_and_mechanism": "the two halves go to neighbouring atoms of two dimers in one row", "bonds_to_form": ["Sn145–Ge15", "Cl146–Ge11"], "bonds_to_break": ["Sn145–Cl146"]}, "outcome": "No barrier was found along this path. DFT followed it downhill to the reacted state. It starts 0.29 eV below the reactants apart, with the gas's nearest atom 4.0 Å from one of the surface's.", "values": [{"quantity": "barrier from the path's start to its end", "definition": "No saddle was found, in r²SCAN+rVV10. The other methods didn't test that.", "eV": {"r²SCAN+rVV10": 0.0}}, {"quantity": "reaction energy", "definition": "The energy of the path's end less that of the reactants apart. It's negative where the step releases energy. The product is the minimum in which this path ends, and may not be the lowest.", "eV": {"r²SCAN+rVV10": -2.57, "HSE06-D3(BJ)": -2.75, "rev-vdW-DF2": -2.43, "RPBE": -1.47}, "agreement": "The slab's 3 methods with dispersion agree on the sign, and span 0.32 eV, or 12% of r²SCAN+rVV10's value. RPBE, without dispersion, has the same sign as r²SCAN+rVV10.", "zero_point_term_to_add_eV": {"r²SCAN+rVV10": 0.02}}], "states": {"about": "All of these are r²SCAN+rVV10's, unless a key names another method. An atom's number is its place in the cell, and a bonded neighbour is any atom within about 1.3 times the sum of the covalent radii, which at a saddle can be a mere contact. Energies count from the surface before the step, with any arriving gas far away. Bader's charges are left out where their basins were doubtful, and on a slab with covalent bonds between like atoms, where their signs can mislead. Löwdin's are on another scale, and are too positive by the electrons that their orbitals miss, as their mean shows. A slab's gap and edges are those of the whole thin slab at its k-points, surface states and underside included, so they aren't the material's own. Those points omit Γ, so they can overstate even the slab's gap, and serve only to compare states. Where a molecule has no bound empty level, its LUMO is a state of its box. The dipole is the whole cell's, and is positive where its positive end is on top.", "in_order": [{"state": "the surface before the step", "is": "a minimum", "bonded_neighbours_Å": {"Ge11": "Ge27 2.44, Ge23 2.44, Ge12 2.53", "Ge15": "Ge27 2.53, Ge16 2.53, Ge31 2.53"}, "loewdin_charges_e": {"Ge11": 0.2, "Ge15": -0.09, "mean of all atoms": 0.03}, "gap_eV": {"r²SCAN+rVV10": 0.72, "HSE06-D3(BJ)": 1.07}, "band_edges_from_the_vacuum_eV": {"r²SCAN+rVV10": {"highest_filled": -5.14, "lowest_empty": -4.41}, "HSE06-D3(BJ)": {"highest_filled": -5.23, "lowest_empty": -4.15}}, "dipole_e_Å": -0.1}, {"state": "the arriving gas", "is": "a molecule of SnCl₄", "lengths_Å": {"Sn145–Cl146": 2.29}, "bonded_neighbours_Å": {"Sn145": "Cl146 2.29, Cl149 2.30, Cl147 2.30, Cl148 2.30", "Cl146": "Sn145 2.29"}, "loewdin_charges_e": {"Sn145": 1.33, "Cl146": -0.27, "mean of all atoms": 0.05}, "homo_lumo_gap_eV": {"r²SCAN+rVV10": 4.75, "HSE06-D3(BJ)": 5.72}}, {"state": "the path's start", "is": "no minimum, but the point from which DFT's free relaxation began, as the potential's search placed it", "energy_eV": -0.29, "lengths_Å": {"Sn145–Ge15": 4.37, "Cl146–Ge11": 4.02, "Sn145–Cl146": 2.3}}, {"state": "the path's end", "is": "a minimum", "energy_eV": -2.57, "lengths_Å": {"Sn145–Ge15": 2.67, "Cl146–Ge11": 2.21, "Sn145–Cl146": 4.66}, "bonded_neighbours_Å": {"Ge11": "Cl146 2.21, Ge27 2.46, Ge23 2.48, Ge12 2.58", "Ge15": "Ge31 2.45, Ge27 2.45, Ge16 2.51, Sn145 2.67", "Sn145": "Cl149 2.33, Cl148 2.36, Cl147 2.55, Ge15 2.67", "Cl146": "Ge11 2.21"}, "loewdin_charges_e": {"Ge11": 0.29, "Ge15": -0.04, "Sn145": 0.97, "Cl146": -0.28, "mean of all atoms": 0.03}, "gap_eV": {"r²SCAN+rVV10": 0.67, "HSE06-D3(BJ)": 0.98}, "dipole_e_Å": -0.59, "other_bonds_since_the_reactants": "Ge3–Cl147 formed"}]}, "structures": {"about": "Positions in Å of the reacting groups and the atoms that hold them, with the vacuum along +z. The slab is periodic in its plane, so two bonded atoms may be printed a cell apart. The minima and saddles are r²SCAN+rVV10's.", "the path's start": "Ge3 8.98 16.00 14.92; Ge11 8.98 8.01 14.93; Ge12 11.38 8.00 15.75; Ge15 8.61 12.00 15.76; Ge16 11.01 12.00 14.94; Ge23 8.09 5.88 14.13; Ge27 8.08 10.13 14.14; Ge31 8.08 13.87 14.13; Sn145 8.46 11.15 20.04; Cl146 9.01 9.33 18.73; Cl147 9.91 12.88 19.66; Cl148 6.30 11.81 19.63; Cl149 8.62 10.53 22.25", "the path's end": "Ge3 8.91 15.98 15.14; Ge11 8.85 7.94 15.34; Ge12 11.39 7.97 15.80; Ge15 8.77 12.00 15.04; Ge16 11.28 11.99 14.90; Ge23 8.10 5.89 14.16; Ge27 8.04 9.88 14.06; Ge31 8.09 14.04 13.88; Sn145 7.74 12.82 17.37; Cl146 7.83 8.16 17.29; Cl147 7.81 15.36 17.27; Cl148 5.38 12.59 17.40; Cl149 8.35 12.62 19.60"}, "run_times": ["relaxations with the learned potential PET-MAD and D3(BJ) (144 atoms): 27 s on 8 vCPUs (AMD EPYC).", "r²SCAN+rVV10 relaxation in our DFT code, with the learned potential PET-MAD choosing the steps, 5 runs (144 to 149 atoms): 76 to 863 s each on 16 vCPUs (AMD EPYC, Intel Xeon).", "r²SCAN+rVV10 single point in our DFT code, with a search for lower electronic states, 7 runs (144 to 149 atoms): 153 to 2,002 s each on 16 vCPUs (AMD EPYC, Intel Xeon).", "search for the step's paths with the learned potential PET-MAD and D3(BJ) (149 atoms): 4,646 s on 16 vCPUs (AMD EPYC).", "r²SCAN+rVV10 relaxation of a molecule in our DFT code, with the learned potential PET-MAD choosing the steps (5 atoms): 12 s on 8 vCPUs (AMD EPYC).", "r²SCAN+rVV10 single point of a molecule in our DFT code, with a search for lower electronic states (5 atoms): 16 s on 8 vCPUs (AMD EPYC).", "r²SCAN+rVV10 search for saddles and their ends in our DFT code, with the learned potential PET-MAD choosing the steps (149 atoms): 1,746 s on 16 vCPUs (Intel Xeon).", "r²SCAN+rVV10 relaxation in our DFT code, with the learned potential PET-MAD choosing the steps, 3 runs (149 to 152 atoms): 423 to 1,272 s each on 32 vCPUs (AMD EPYC, Intel Xeon).", "r²SCAN+rVV10 single point in our DFT code, with a search for lower electronic states (149 atoms): 1,154 s on 32 vCPUs (AMD EPYC 9755).", "rev-vdW-DF2 single point of a molecule in our DFT code, with a search for lower electronic states (5 atoms): 15 s on 8 vCPUs (AMD EPYC).", "RPBE single point of a molecule in our DFT code, with a search for lower electronic states (5 atoms): 8 s on 8 vCPUs (AMD EPYC).", "HSE06-D3(BJ) single point of a molecule in our DFT code, with a search for lower electronic states (5 atoms): 21 s on 8 vCPUs (AMD EPYC).", "rev-vdW-DF2 single point in our DFT code, with a search for lower electronic states, 2 runs (144 to 149 atoms): 166 to 175 s each on 16 vCPUs (AMD EPYC).", "RPBE single point in our DFT code, with a search for lower electronic states, 2 runs (144 to 149 atoms): 171 to 356 s each on 16 vCPUs (AMD EPYC, Intel Xeon).", "HSE06-D3(BJ) single point in our DFT code, with a search for lower electronic states, 2 runs (144 to 149 atoms): 40 to 42 s each on one H100.", "r²SCAN+rVV10 force constants by finite differences in our DFT code, 2 runs (144 to 149 atoms): 1,349 to 2,976 s each on 16 vCPUs (AMD EPYC).", "r²SCAN+rVV10 force constants by finite differences in our DFT code (5 atoms): 138 s on 8 vCPUs (AMD EPYC).", "search for the lowest product with the learned potential PET-MAD and D3(BJ) (149 atoms): 512 s on 16 vCPUs (AMD EPYC)."]}